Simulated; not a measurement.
{"formula": "Zr2Rh3Cu4", "space_group": "C2/m", "property": "plasma frequency and Fermi velocity", "method": {"name": "r²SCAN", "program": "The DFT code and BoltzTraP2 26.3.1", "known_error": "In our tests on 28 metals, its plasma frequencies missed the measured ones by 13% in the median and were mostly too high, most of all in the magnets Fe and FeSn, at 1.7 and 2.6 times the measured."}, "notes": ["BoltzTraP2 interpolated the bands from 1256 irreducible k-points. The sums over the Fermi surface are at 300 K, without spin–orbit coupling. The plasma frequency is Drude's, unscreened. All electrons are taken to have one mean free path λ, which isn't calculated. Correlations that make electrons heavier are left out."], "structure": {"cell": {"a": 9.034, "b": 3.794, "c": 8.212, "beta": 112.87}, "sites": [["Zr", "4i", 0.332, 0, 0.7704], ["Rh", "2a", 0, 0, 0], ["Rh", "4i", 0.342, 0, 0.4419], ["Cu", "4i", 0.0052, 0, 0.6676], ["Cu", "4i", 0.3314, 0, 0.1067]], "relaxed_in": "r²SCAN", "starting_structure": "a calculated one from the Alexandria database"}, "values": {"plasma_frequency_eV": 3.33, "rms_fermi_velocity_1e5_m_per_s": 3.31, "resistivity_times_mean_free_path_1e-16_ohm_m2": 16.3, "lowest_plasma_frequency_eV": 3.22, "highest_plasma_frequency_eV": 3.47, "resistivity_times_mean_free_path_along_best_axis_1e-16_ohm_m2": 15.9, "resistivity_times_mean_free_path_along_worst_axis_1e-16_ohm_m2": 17.1}, "ground_state": {"method": "r²SCAN", "program": "dft", "energy_above_hull_meV_per_atom": 94, "magnetic_order": "none"}, "notes_on_the_results": {"notes": ["The plasma frequency is 3.47 eV at 10° from the normal to the ab plane, 3.28 at 10° from a and 3.22 along b, with a root mean square of 3.33. On their own k-mesh, these sums have 0.56 states per eV and atom at the Fermi level.", "The resistivity times λ is 15.9 × 10⁻¹⁶ Ω m² along b, 16.0 along [101] and 17.1 at 6° from [10−1], with a harmonic mean of 16.3."]}, "run_times": {"this_property": ["r²SCAN single point with band energies, 6 runs (9 atoms, 384 k-points): from 22 s (bands at 404 k-points) to 46 s (bands at 628 k-points) on 16 vCPUs (Intel Xeon), summing to 3.1 min.", "BoltzTraP2, band interpolation and Boltzmann transport, 3 runs (9 atoms, 5 bands): from 3 s (163 irreducible k-points) to 7 s (1,256 irreducible k-points) on 4 vCPUs (AMD EPYC), summing to 13 s.", "Together these used 50 vCPU-minutes."]}}